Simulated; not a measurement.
{"formula": "MgO", "space_group": "Fm-3m", "property": "point defect", "of": {"defect": "interstitial Ni"}, "method": {"name": "r²SCAN supercell at one k-point, searched from several starting structures in PBEsol, corrected for its size, and set against HSE06's band edges, with the energies of the states that are stable or nearly so from a larger supercell of 160 atoms", "program": "VASP 6.6.1, with our DFT code for the band edges and the permittivity, and pydefect 0.10.1 for the correction", "known_error": "Twenty-nine levels of Ti to Cu, nearly all in tetrahedral semiconductors, were 0.2 eV from measured ones on average, but both in gaps of over 3.5 eV were 0.8 too high; formation energies were 0.5 eV off for Schottky and Frenkel pairs, nearly all in halides, and a like calculation of neutral oxygen vacancies was 0.8 eV off; those tests had no larger supercell."}, "notes": ["Only its likeliest places were calculated, so a lower one may have been missed. Only the nearest neighbours are listed, so longer bonds may be left out. HSE06 often makes so wide a gap too narrow, by a few tenths of an eV or, in the widest, by over 2 eV, so levels may lie further from one edge or both than is given, and one just inside the true gap may be missed. The edges' error also passes into the formation energies of charged states, and of those with a shallow or localised carrier.", "The remaining notes are on the crystal's structure and ground state.", "The gap in r²SCAN is typically 20 to 30% too narrow, by our tests."], "caution": "Some of these results are doubtful; see the notes after them.", "structure": {"cell": {"a": 4.204}, "sites": [["Mg", "4a", 0, 0, 0], ["O", "4b", 0.5, 0.5, 0.5]], "relaxed_in": "r²SCAN", "starting_structure": "a measured one from the Crystallography Open Database"}, "values": {"host_band_gap_eV": 6.54, "stable_charges": [2, 1, 0], "further_charges_may_be_stable": true, "transition_levels": [{"charges": "+2/+1", "above_valence_band_eV": 2.06, "below_conduction_band_eV": 4.48}, {"charges": "+1/0", "above_valence_band_eV": 4.04, "below_conduction_band_eV": 2.5}], "formation_energy_with_fermi_level_at_valence_band_top_eV": {"+2": 2.0, "+1": 4.06, "0": 8.1}, "formation_energy_with_fermi_level_in_mid_gap_eV": 7.33, "growth_for_these_energies": {"favours_the_defect": "most", "chemical_potentials_from_elements_at_0_K_eV": {"Ni": 0.0}, "in_equilibrium_with": ["elemental Ni"]}, "unpaired_electrons": {"+2": 2, "+1": 1, "0": 0}, "capture_of_a_carrier": {"charge_before": 0, "captures": "hole", "zero_phonon_line_eV": 4.04, "relaxation_energy_eV": 1.55, "mean_phonon_energy_meV": 64, "huang_rhys_factor": 24.3, "classical_barrier_to_nonradiative_capture_eV": 1.0, "emission_peak_if_radiative_eV": 2.49, "emission_width_at_300_K_eV": 0.8}}, "ground_state": {"method": "r²SCAN", "program": "our DFT code", "energy_above_hull_meV_per_atom": 0, "magnetic_order": "none"}, "notes_on_the_results": {"notes": ["Charges from +4 to 0 were calculated, in a supercell of 78 atoms whose images lie 9.9 Å apart. There, at one mean-value k-point, away from Γ, VASP relaxed 24 defect structures with PBEsol, and then, with r²SCAN, the best at each charge that the defect held. A relaxation stops, often at its first step in the second functional, once it is predicted to gain under 4 meV more in the first or 8 meV in the second, and that gain is counted. One that runs out of steps may have up to 50 meV left. The size correction (after Kumagai and Oba) uses a static permittivity of 9.8.", "Aligned by the mean electrostatic potential, HSE06's valence-band top lies 0.84 eV below r²SCAN's, and its conduction-band bottom 0.04 eV above r²SCAN's, whose gap is 5.66 eV with the supercell's settings. Unless it is said below, a deep level stays put while those edges move, so its depth changes by that edge's shift.", "With r²SCAN, VASP also relaxed the states that are stable or nearly so in a larger supercell, of 160 atoms whose images lie 12.6 Å apart, and corrected them likewise. That changed their energies by −0.21 eV at +3, −0.12 eV at +2, −0.07 eV at +1 and −0.08 eV at 0. The results include those changes, while the structures, the relaxation that follows a capture and any other state's energy are the first cell's. Counting from the valence-band top, the first cell alone gave (+3/+2) at 0.01 eV; (+2/+1) at 2.01 eV; (+1/0) at 4.04 eV. Not all of that is settled.", "At a charge of +2, with two unpaired electrons and 74% of the atoms' spin on one Ni, it has 4 O at 1.76 to 1.94 Å. At a charge of +1, with one unpaired electron and 84% of the atoms' spin on one Ni, it has 3 O at 1.79 to 1.94 Å and 1 Mg at 2.06 Å, and one Mg atom has moved 0.7 Å away from it. At a charge of +3, with one unpaired electron and 63% of the atoms' spin on one Ni, it has 4 O at 1.73 to 2.03 Å, and 2 Mg atoms have moved 0.7 Å away from it. At a charge of 0, it has 2 O at 1.81 Å and 2 Mg at 2.04 Å.", "At a charge of 0 the defect can capture a hole from the valence-band top, which frees 4.04 eV. The atoms then move, by 5.2 amu^½ Å in mass-weighted distance, and give 1.55 eV to phonons, so the emission peaks at 2.49 eV. Of that relaxation, 0.52 eV is the correction for the cell's size, mostly for the ions' polarisation beyond it. The motion and its forces are only those within the cell. By the forces that set off that motion, the phonons' mean energy is 64 meV, and so the Huang–Rhys factor is 24. That makes the band 0.74 eV wide at half its height in the cold, and 0.80 eV at 300 K. The two states' parabolas cross 1.0 eV up, which is the classical barrier to capture without light. Any error in HSE06's gap passes into these energies. Stiff modes rule the phonons' mean energy, so the Huang–Rhys factor is a lower bound. This isn't the light of a transition within Ni's own d or f shells, which wasn't calculated. The hole is taken from its band's edge, though by this method it first traps itself in this crystal, by 0.33 eV, which would lower the zero-phonon line by as much. In our tests in GaN, this method's emission peaks were 0.15 to 0.9 eV too low.", "Where Ni has a partly filled d or f shell, its levels are less sure, since r²SCAN misplaces such a shell. At a charge of +4 a state with four unpaired electrons lay lowest in PBEsol, but had some of its charge in a band. So the one that was kept, with no unpaired electrons, may be an excited state, and that charge more stable than it seems. No run was made at a negative charge, since the search stops where PBEsol shows no level of the defect's own for more electrons, so such a state isn't ruled out.", "At a charge of +3, but for the move of the valence-band top to HSE06's, holes are bound hardly more deeply than in the perfect crystal, if at all, and may lie on the host. So that charge isn't counted. Whether a charge more positive than +2 is stable isn't known, since that turns on an energy that this method can't give.", "These numbers aren't settled, and are only for information. With the Fermi level at the valence-band top, the formation energy came out at 3.29 eV at a charge of +4 and 1.91 eV at +3. Counted from the valence-band top, the runs put the level (+3/+2) at 0.09 eV.", "The functionals r²SCAN and HSE06 agree that this defect can turn positive (a donor level), and that it is stable at a charge of +2, +1 and 0. A level counts here however deep it is, and needn't dope the crystal. Further charges may be stable in each. The defect has no settled list of charges in DD-RSH-CAM. Of the levels that can be compared, (+2/+1) differs most: r²SCAN, HSE06 and DD-RSH-CAM put it 31%, 29% and 49% of the way up their gaps, and differ by 20% of the gap. Levels that aren't settled in DD-RSH-CAM are left out of this comparison, and the functionals may differ more on those. These results aren't independent: each hybrid starts from r²SCAN's structures and spins and tries no other charge, and r²SCAN takes HSE06's band edges.", "Across a series of dopants between the atoms in this crystal, r²SCAN, HSE06 and DD-RSH-CAM mostly agree on the trend of the levels that all three give as values. Among 10 dopants, 93 pairs of those levels have the same charges and lie at least 5% of the gap apart in some functional, and all three put 79 of these pairs in the same order. That leaves out any level that one of them doesn't settle, on which they may agree less. On whether a dopant can turn positive, negative, both or neither anywhere in the gap, they agree for 8 of the 9 whose stable charges all three give.", "The remaining notes are on the crystal's structure and ground state.", "Learned potentials relaxed some other structures of this formula and put them higher, and DFT didn't calculate them, so one may still be lower."]}, "run_times": {"this_property": ["Our DFT code, r²SCAN single point (2 atoms, 8×8×8 k-mesh): 4 s on 4 vCPUs (Intel Xeon).", "Our DFT code, HSE06 single point (2 atoms, 7×7×7 k-mesh): 2 s on 16 vCPUs (Intel Xeon).", "Our DFT code, r²SCAN single point with band energies (2 atoms, 10×10×10 k-mesh, bands at 4 k-points): 6 s on 4 vCPUs (Intel Xeon).", "Our DFT code, r²SCAN DFPT Γ-point phonons, permittivity and Born charges with their ground state (2 atoms, 8×8×8 k-mesh, further k-points of its own for the field's response): 7 s on 4 vCPUs (Intel Xeon).", "pydefect, finite-size charge corrections, 34 runs: 1 to 3 s each on 4 vCPUs (AMD EPYC), summing to 72 s.", "Its runs, timed or not, include those on the perfect crystal, and any on an element, but not those behind its hull of competing phases."]}}